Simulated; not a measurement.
{"formula": "Hf2Fe3Si4", "space_group": "Cmce", "property": "relaxed structure and formation energy", "method": {"name": "r²SCAN", "program": "dft", "known_error": "On magnetic metals in our tests, it missed measured formation enthalpies by 0.08 eV per atom and volumes by 2% on average. Its competing phases and elements may have used any of our builds. Put on one zero, their energies agreed within 0.13 meV per atom in nine of ten, but about one magnetic run in fifty ended in another state."}, "notes": ["A learned potential took the relaxation's first steps, and DFT finished it. No distortion of lower symmetry was looked for, except any that an order of spins or orbitals brings, so the crystal may be unstable against one.", "The values with spin–orbit coupling rest on a further run, with no atom moved and the spins started along c. All the others leave it out.", "The hull is built from a list of measured and predicted phases of these elements, in the same method. Most of those were relaxed by a learned potential and then loosely by DFT, which in a few left the potential's cell as it was.", "In our tests the cohesive energies of 22 transition metals missed by 0.4 eV per atom on average, and a compound carries its elements' errors in proportion.", "The states at the Fermi level are averaged over about 0.1 eV.", "A label such as Fe1 counts that element's sites, in the structure's order.", "The formation energy is relative to hcp Hf, ferromagnetic bcc Fe and diamond Si.", "Our list of phases has no other structure of this formula, so none was compared.", "r²SCAN puts the magnetic metals Cr, Fe and Co too low in energy beside many of their compounds, so one that has been made can seem unstable, most of all where that element is among its competing phases. In our tests, the formation energies of CoSb, Co₂P, Zr₂Co, HfCo₂, FeGe, FeSi and Cr₃Si lay about 0.1 to 0.2 eV per atom above measured ones, but those of Pt's alloys with Cr or Fe (CrPt₃, FePt, FePt₃ and Fe₃Pt) lay about as far below.", "r²SCAN can give a metal moments that are too large, or that the real one lacks, and can choose the wrong order."], "values": {"formation_energy_eV_per_atom": -0.525, "energy_above_hull_meV_per_atom": 30, "cohesive_energy_eV_per_atom": 5.57, "band_gap_eV": 0.0, "states_at_fermi_level_per_eV_per_atom": 0.4, "unenhanced_sommerfeld_coefficient_mJ_per_K2_per_mol_of_atoms": 0.93, "density_g_per_cm3": 8.76, "volume_Å3_per_atom": 13.41, "magnetic_order": "ferromagnetic", "kind_of_order_is_decided_in_this_method": true, "net_moment_μB_per_formula_unit": 3.98, "formation_energy_with_spin_orbit_eV_per_atom": -0.526, "band_gap_with_spin_orbit_eV": 0.0, "states_at_fermi_level_with_spin_orbit_per_eV_per_atom": 0.4, "dimensions_of_bonding": 3, "is_polar": false, "nearest_neighbours_Å": {"Fe–Si": 2.29, "Hf–Si": 2.73}, "neighbours": {"Hf": "8 Si (7 at 2.73 to 2.83 and 1 at 3.25 Å), 7 Fe at 2.81 to 3.25 Å and 3 Hf (1 at 3.19 and 2 at 3.25 Å)", "Fe1": "6 Si (4 at 2.29 and 2 at 2.41 Å) and 6 Hf (4 at 3.01 and 2 at 3.05 Å) [icosahedron]", "Fe2": "5 Si (1 at 2.37, 2 at 2.38 and 2 at 2.41 Å), 2 Fe at 2.56 Å and 4 Hf (2 at 2.81 and 2 at 3.25 Å)", "Si1": "3 Fe (2 at 2.29 and 1 at 2.37 Å), 4 Si (2 at 2.56 and 2 at 2.70 Å) and 4 Hf (2 at 2.76 and 2 at 2.83 Å)", "Si2": "5 Fe (2 at 2.38 and 3 at 2.41 Å), 2 Si at 2.70 Å and 4 Hf (1 at 2.73, 2 at 2.79 and 1 at 3.25 Å)"}, "lowest_mixture_of_other_formulas": [{"formula": "HfFe2Si2", "space_group": "Pbcm", "share_of_atoms": 0.741, "formation_energy_eV_per_atom": -0.535, "structure_is_from": "the Materials Project"}, {"formula": "HfSi", "space_group": "Pnma", "share_of_atoms": 0.148, "formation_energy_eV_per_atom": -0.857, "structure_is_from": "the Materials Project"}, {"formula": "FeSi2", "space_group": "Cmce", "share_of_atoms": 0.111, "formation_energy_eV_per_atom": -0.284, "structure_is_from": "the Materials Project"}], "energy_above_that_mixture_meV_per_atom": 30}, "structure": {"cell": {"a": 5.115, "b": 13.976, "c": 6.754}, "sites": [["Hf", "8f", 0, 0.1029, 0.3981], ["Fe", "4a", 0, 0, 0], ["Fe", "8e", 0.25, 0.2671, 0.25], ["Si", "8e", 0.25, 0.4368, 0.25], ["Si", "8f", 0, 0.1724, 0.02]], "relaxed_in": "r²SCAN", "before_relaxation": {"source": "a calculated one from the Alexandria database", "space_group": "Cmce", "cell": {"a": 5.171, "b": 13.836, "c": 6.792}, "sites": [["Hf", "8f", 0, 0.1066, 0.4008], ["Fe", "4a", 0, 0, 0], ["Fe", "8e", 0.25, 0.2689, 0.25], ["Si", "8e", 0.25, 0.4385, 0.25], ["Si", "8f", 0, 0.1773, 0.0203]]}}, "notes_on_the_results": {"notes": ["The relaxed crystal is itself among the listed phases, one built by analogy with a form of Hf₂Ni₃Si₄."]}, "run_times": {"relaxation_and_ground_state": ["The learned potential PET-OMat, first guess at the structure, which DFT may not use (18 atoms): 8 s on 4 vCPUs (AMD EPYC).", "r²SCAN single point, 2 runs (18 atoms): 26 s (192 k-points, light settings) and 36 s (48 k-points, spin-polarised) on 4 vCPUs (Intel Xeon).", "r²SCAN single point, 24 runs (spin-polarised): from 8 s to 2.8 min (both of those: 18 atoms, 192 k-points, light settings) on 16 vCPUs, summing to 24 min.", "r²SCAN relaxation, 4 runs (spin-polarised): from 21 s (18 atoms, 144 k-points, 7 steps) to 1.8 min (18 atoms, 160 k-points, 14 steps) on 16 vCPUs, summing to 2.9 min.", "r²SCAN single point (36 atoms, 96 k-points, spin-polarised, light settings): 73 s on 16 vCPUs (AMD EPYC).", "r²SCAN relaxation (36 atoms, 80 k-points, spin-polarised, 7 steps): 4.9 min on 16 vCPUs (Intel Xeon).", "r²SCAN single point with band energies (18 atoms, 420 k-points, bands at 190 k-points, spin-polarised): 83 s on 16 vCPUs (Intel Xeon).", "r²SCAN single point with density of states (18 atoms, 135 k-points, 1,080-point k-mesh for the density of states, spin-polarised): 35 s on 16 vCPUs (Intel Xeon).", "r²SCAN+SOC single point with density of states (18 atoms, 135 k-points, 1,080-point k-mesh for the density of states): 2.5 min on 16 vCPUs (Intel Xeon).", "Together these used 10 vCPU-hours."]}}